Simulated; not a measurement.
{"formula": "Hg4TeS3", "space_group": "Pmn2_1", "property": "lattice thermal conductivity", "of": {"temperature_K": 600}, "method": {"name": "the phonons' Boltzmann equation with three-phonon, four-phonon and isotope scattering but none by electrons, and wave-like tunnelling between branches, on forces from r²SCAN+rVV10", "program": "The DFT code, phono3py 4.13 and FourPhonon 1.3, with our own scripts for the force constants", "known_error": "In our tests near 300 K, some in PBEsol, crystals that were too anharmonic for this method or had imaginary modes came out at 0.3 to 4 times the measured value."}, "notes": ["Te and S are ordered here on sites with like surroundings, over which a real sample may mix them at random. The conductivity is the ordered model's. Scattering by disorder is left out, so the disordered alloy's may be several times lower, above all where it mixes unlike masses.", "An element's sites are numbered in the order in which the structure lists them.", "The supercells' electrons are smeared by 0.2 eV, which weakens any anomaly that comes from the Fermi surface.", "Wavevectors q are in the reciprocal axes of the conventional cell.", "The values leave out spin–orbit coupling."], "caution": "Some of these results are doubtful; see the notes after them.", "structure": {"cell": {"a": 8.534, "b": 7.395, "c": 7.014}, "sites": [["Hg", "2a", 0, 0.1493, 0], ["Hg", "2a", 0, 0.8071, 0.4663], ["Hg", "4b", 0.2368, 0.656, 0.9555], ["Te", "2a", 0, 0.1641, 0.5985], ["S", "2a", 0, 0.8191, 0.0993], ["S", "4b", 0.2459, 0.3345, 0.0929]], "relaxed_in": "r²SCAN+rVV10", "starting_structure": "a calculated one from the Alexandria database"}, "values": {"conductivity_W_per_m_K": null}, "ground_state": {"method": "r²SCAN+rVV10", "program": "dft", "energy_above_hull_meV_per_atom": 46, "magnetic_order": "none"}, "notes_on_the_results": {"notes": ["The conductivity isn't settled, since in displacements as large as thermal motion's at 600 K the cubic forces are 38.6% of the harmonic ones, and we trust force constants of the lattice at rest only up to 30%. The fitted force constants give no imaginary phonon.", "Its phonons' widths are on average 48.1% of their frequencies, counting none as over 100%, where we trust this perturbation theory only up to 8%. Without four-phonon scattering, whose calculated rates are unsure once they are so high, the mean width would be 12.7%. The solution itself came to 0.28 W/(m K), as a mean over directions. That and the figures below may be far off, and count as no values. In our tests, crystals that were too anharmonic mostly came out at 0.4 to 0.9 times their measured conductivities, but CuI at 4 times. The force constants were fitted to the forces in 86 randomly displaced supercells, without the long-range forces of Born charges, which need a gap.", "By direction, the solution came to 0.28 W/(m K) along a, 0.28 along b and 0.29 along c.", "In r²SCAN+rVV10 the crystal has no gap, or one of under 0.1 eV. Heat that electrons carry, which is most of a good metal's, is left out, and so is their scattering of phonons. In our test, InAs, InSb and black phosphorus, whose calculated gaps are under 0.1 eV, came within 13% of their measured conductivities. Cu, TiC and θ-TaN came within 15% of the lattice's part in published calculations that have that scattering, but W was 4 times as high. Al was about 2 to 3.5 times as high as published even without it. TiN, HfN, TaC and NbC, which were checked for their high values, were 4 to 9 times as high as published lattice parts.", "The heat capacity is 1.48 MJ/(m³ K). In displacements as large as classical thermal motion's, the cubic forces are 39% of the harmonic ones. The strongest bonds set that figure, which says little of a loosely held atom. Over all the modes, most of which carry little heat, the phonons' widths are on average 48.1% of their frequencies, and would be 12.7% without four-phonon scattering. Four-phonon collisions make 60% of the scattering of those that carry the heat.", "Half of the heat is carried by phonons below 59 cm⁻¹, and nine tenths below 85, in a spectrum that reaches 275 and whose widest gap runs from 138 to 200. Half is carried by free paths of over 0.95 nm, in modes that hold 1.7% of the heat capacity. Half is carried by phonons that are faster than 1.6 km/s, and half by those that live longer than 0.58 ps. These medians follow whichever modes still carry the heat, so more scattering can raise them.", "By frequency, in steps of 25 cm⁻¹ from zero, the shares of the heat are 20, 14, 44, 15, 0, 1, 0, 0 and 2%, with 3% above 225. By branch, counted from the lowest at each wavevector, the first 6 carry 4, 9, 1, 1, 2 and 1%, and the other 42 together 83%.", "These are the 8 modes with the largest shares of the heat on this mesh of 441 wavevectors, each with its number of equivalent wavevectors, its frequency, speed and lifetime, and their joint share: branch 2 at q = (0, 1/7, 0), ×2, 8 cm⁻¹, 1.1 km/s, 8.8 ps, 1.9%; branch 2 at q = (0, 0, 1/9), ×2, 6 cm⁻¹, 1.1 km/s, 10 ps, 1.6%; branch 17 at q = (1/7, 2/7, 2/9), ×8, 50 cm⁻¹, 2.4 km/s, 0.71 ps, 1.5%; branch 17 at q = (1/7, 2/7, 1/3), ×8, 59 cm⁻¹, 2.1 km/s, 0.92 ps, 1.5%; branch 17 at q = (1/7, 1/7, 1/3), ×8, 52 cm⁻¹, 2.4 km/s, 0.69 ps, 1.4%; branch 17 at q = (2/7, 2/7, 2/9), ×8, 56 cm⁻¹, 2.2 km/s, 0.69 ps, 1.2%; branch 17 at q = (1/7, 2/7, 1/9), ×8, 44 cm⁻¹, 2.5 km/s, 0.52 ps, 1.2%; branch 17 at q = (1/7, 1/7, 4/9), ×8, 63 cm⁻¹, 2.0 km/s, 0.83 ps, 1.1%. The modes nearest Γ also stand for the longer waves that the mesh misses, so their shares, and those of the lowest frequencies, depend on the mesh. The four-phonon rates are sampled at random, so the lifetime and share of a mode that is scattered mostly that way can be far off.", "It would be 76% higher without four-phonon scattering, the same with one isotope of each element, and the same by relaxation times, which treat every collision as resisting the flow. Tunnelling between modes gives 81% of it, or 0.23 W/(m K), which is left out of the shares of the heat above. In grains of 100 nm, whose walls scatter every phonon, it is 0.28 W/(m K), or 100% as much. Of the heat in those grains, tunnelling aside, half is carried below 59 cm⁻¹ and nine tenths below 85, and the lowest three branches carry 13%. With the bulk crystal's tunnelling, the conductivity within such a grain is 0.28 W/(m K) along a, 0.28 along b and 0.29 along c. Tunnelling isn't calculated again for the mean values without four-phonon scattering, with one isotope of each element and in grains, but is held at 0.23 W/(m K).", "By the fitted force constants, the lowest optical mode at Γ is 11 cm⁻¹, moving the atoms mostly along a, with 89% of its kinetic energy on Hg (41% on Hg3 and 29% on Hg1); and the lowest mode of the waves that double the cell, at q = (0, 1/2, 0), is 10 cm⁻¹, with 89% of its kinetic energy on Hg (54% on Hg3 and 34% on Hg1). Under 40 cm⁻¹ the fit can be off by tens of cm⁻¹, and can hide a weak instability.", "At 600 K its phonons are strongly damped. Heat then also shifts their frequencies, which is left out, and can change the value by a third or more.", "In its harmonic spectrum, by frozen waves, a mode at Γ or on the zone's boundary is too soft, beside the calculation's noise, to be sure of its frequency or that it's real.", "The remaining notes are on the crystal's structure and ground state.", "The ground state's bands, in r²SCAN+rVV10, touch or overlap only slightly, and that functional can close a real gap."]}, "run_times": {"this_property": ["Drawing of randomly displaced supercells: 3 s on 4 vCPUs (AMD EPYC).", "r²SCAN+rVV10 single point, 90 runs: from 31 s (48 atoms, 18 k-points) to 2.2 min (80 atoms, 18 k-points) on 16 vCPUs, summing to 1.8 h.", "phono3py and FourPhonon, phonon Boltzmann transport with three-phonon scattering and randomly sampled four-phonon processes, after a fit of force constants to given forces (16 atoms, 441 three-phonon q-points): 4.8 min on 16 vCPUs (Intel Xeon).", "Together these used 31 vCPU-hours."]}}